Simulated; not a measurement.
{"material": "Hf0.5Zr0.5O2 with uncompensated vacancies on 1.56% of the O sites, as a (111) film at 0% biaxial strain", "series": ["Hf0.5Zr0.5O2 with n uncompensated anion vacancies, in a cell of 32 formula units, as a (111) film at 0% strain: the number n changes", "Fluorite oxides with 1 uncompensated anion vacancy, in a cell of 32 formula units, as a (111) film at 0% strain: the host changes", "Hf0.5Zr0.5O2 with 1 uncompensated anion vacancy, in a cell of 32 formula units, as a (111) film: the strain changes"], "method": "Plane-wave PAW DFT in our DFT code, with static nuclei, in a neutral periodic cell of 32 formula units, Hf16Zr16O63. Structures were searched with the learned potential PET-MAD, which also proposed the steps, and relaxed on r²SCAN+rVV10's forces at the k-point (¼, ¼, ¼). Values in r²SCAN, PBEsol and LDA are each relaxed again in that functional, on its own lattice, and HSE06's are single points on the r²SCAN+rVV10 structures. Energies, gaps and charges are taken on four k-points that include Γ, after a search for lower electronic states, which also tries spin in the main method, and in the others if the gap is narrow. A gap is between the last filled and the first empty level there, a defect's included. The smooth cutoff is centred at 570 eV, or 510 eV in HSE06. The film is a bulk cell with no surfaces, whose plane is held at this strain from the same composition's stress-free polar phase (positive is tensile). It can stretch and shear out of that plane. The polar phase's long axis is a, its polar and spacer layers alternate along b, and its polar axis is c. Space groups are those of the pure oxides. The starting state was tested for a plateau by relaxing its atoms further, towards 0.001 eV/Å, and then its cell if they moved, and any fall of over 0.5 meV per formula unit was kept. The reversed states and any minimum on a route weren't tested so. The cations are in one fixed quasi-random arrangement. Coordinations are Hoppe's effective ones, with their weighted bond lengths. The dopants' and vacancies' sites aren't searched again in the reversed state, so it can differ in energy. Uniform reversal is a climbing elastic band on which the rows of anions along c are held in step, as is the ions' net shift along a and b. The atoms are otherwise free. A barrier is its top over the starting state. That top wasn't tested for a second unstable direction, so a lower way may lie beside it. The polarisation is half the charge that a reversal moves along c, by Berry phases. Those phases, and the images' and the reversed state's energies, are at (¼, ¼, ¼). The steepest slope is the field along c at which the band's own path would run downhill throughout. Nothing is relaxed in a field, so it only estimates the intrinsic coercive field. Real films switch by nuclei and moving walls, at lower fields. The free path holds no atoms, and its barrier depends on the cell's size. It was searched with PET-MAD, on which its way between the saddles rests. The other methods have only the saddle that is highest in the main one. PET-MAD would relax an uncompensated vacancy as a charged one, so it searched with those filled, and DFT refined the summits with them empty. So a path that begins at such a vacancy wasn't looked for.", "known_errors": ["The checks against measurements give mean differences, for r²SCAN+rVV10 unless another method is named. Our marks were set beforehand. A value's is in brackets, and changes between compositions or stresses have to be within 50% of their size, with 80% going the right way.", "The polarisation by the tetragonal route, against spontaneous ones inferred from Y-doped HfO2 films: 12% off on 3 values (mark 20%). This met our marks.", "That polarisation, against √3 times the remanent one of (111) HfO2 films with Ce, Y or Zr: 2.1 times as large on 5 values (mark 20%); the changes are 46% off; 2 of 2 go the right way. This missed our marks. A remanent value counts only the part of a film that is polar and switches.", "The steepest slope of a uniform reversal's energy against its polarisation, on the route where it's least, against the coercive fields along c of (111) HfO2 films with Ce, Y or Zr: 7.7 times as large on 5 values (mark 50%). This missed our marks. Films switch by nuclei and moving walls.", "Barriers have no measured values. Other dopants weren't checked, nor the effects of vacancies or strain.", "VASP's r²SCAN+rVV10 differs by 4% on 22 barriers (of 74 meV per formula unit on average).", "In undoped crystals, on 24 barriers (of 106 meV per formula unit on average), the differences from the RPA are 5% for r²SCAN+rVV10, 7% for r²SCAN, 5% for PBEsol, 9% for LDA and 12% for HSE06.", "The free path is searched twice, the second time harder, and the lower sound one is kept. ", "Our DFT code warns that the Berry phases' mesh is coarse, but 2×2×4 k-points changed 15 polarisations by 0.3% at most.", "Another quasi-random arrangement of the dopants changed 48 uniform barriers by 11% on average, and 37 meV per formula unit at most."], "starting_state": {"r²SCAN+rVV10": {"a_b_c_A": [5.249, 5.042, 5.055], "volume_per_cation_site_A3": 33.45, "by_element": {"Hf": {"coordination": 6.8, "bond_A": 2.133, "bader_charge_e": 2.73}, "Zr": {"coordination": 6.5, "bond_A": 2.143, "bader_charge_e": 2.62}, "O": {"coordination": 3.4, "bond_A": 2.137, "bader_charge_e": -1.36}}, "mean_anion_shifts_from_fluorite_A": {"tetragonal_along_a": 0.359, "polar_along_c": 0.295, "antipolar_along_c": 0.291}, "mean_stress_in_the_plane_GPa": 0.2}, "gap_eV": {"r²SCAN+rVV10": 1.78, "HSE06": 2.41}}, "uniform_reversal": {"by the tetragonal structure": {"motion": "The threefold oxygens go back through their fluorite sites, and the same layers end polar.", "barrier_meV_per_formula_unit": {"r²SCAN+rVV10": 61.1, "r²SCAN": 59.8, "PBEsol": 58.8, "LDA": 56.8, "HSE06": 58.0}, "polarisation_uC_per_cm2": {"r²SCAN+rVV10": 54.7, "r²SCAN": 52.6, "PBEsol": 55.3, "LDA": 57.7}, "steepest_slope_as_a_field_there_and_back_MV_per_cm": {"r²SCAN+rVV10": [14.7, 14.5], "r²SCAN": [14.2, 13.9], "PBEsol": [14.1, 13.9], "LDA": [14.7, 14.6]}, "reversed_state's_energy_meV_per_formula_unit": {"r²SCAN+rVV10": -0.3, "r²SCAN": -0.3, "PBEsol": -0.3, "LDA": -0.3}, "r²SCAN+rVV10": {"tetragonal_minimum": "yes", "polarisation_normal_to_the_film_uC_per_cm2": 32.0, "anions'_mean_travel_against_the_cations_A": 0.592, "effective_charge_of_an_anion_over_that_travel_e": -1.96, "images": {"charge_switched_uC_per_cm2": [0.0, 6.6, 13.9, 22.0, 32.0, 41.6, 55.1, 67.5, 76.9, 87.2, 95.6, 102.8, 109.5], "energy_meV_per_formula_unit": [0.0, 7.3, 27.4, 50.1, 61.1, 57.1, 51.9, 56.6, 60.9, 50.2, 27.2, 7.3, -0.3], "largest_force_left_eV_per_A": 0.07}}, "top": {"r²SCAN+rVV10": {"a_b_c_A": [5.217, 5.068, 5.068], "angles_deg": [89.5, 90.2, 90.1], "volume_per_cation_site_A3": 33.5, "by_element": {"Hf": {"coordination": 6.3, "bond_A": 2.122, "bader_charge_e": 2.73}, "Zr": {"coordination": 6.2, "bond_A": 2.139, "bader_charge_e": 2.62}, "O": {"coordination": 3.2, "bond_A": 2.13, "bader_charge_e": -1.36}}, "mean_anion_shifts_from_fluorite_A": {"tetragonal_along_a": 0.297, "polar_along_c": 0.113, "antipolar_along_c": 0.078}, "mean_stress_in_the_plane_GPa": -0.2}, "gap_eV": {"r²SCAN+rVV10": 1.65, "HSE06": 2.3}}}, "with the layers changing roles": {"motion": "The spacer layers turn polar as the polar ones turn into spacers. Halfway is the Pbcn structure, or the tetragonal one where the antipolar shift vanishes.", "barrier_meV_per_formula_unit": {"r²SCAN+rVV10": 61.1, "r²SCAN": 59.9, "PBEsol": 58.9, "LDA": 56.8, "HSE06": 58.2}, "polarisation_uC_per_cm2": {"r²SCAN+rVV10": 54.2, "r²SCAN": 52.1, "PBEsol": 54.8, "LDA": 57.2}, "steepest_slope_as_a_field_there_and_back_MV_per_cm": {"r²SCAN+rVV10": [14.8, 12.2], "r²SCAN": [13.9, 11.7], "PBEsol": [14.3, 11.9], "LDA": [14.8, 12.1]}, "reversed_state's_energy_meV_per_formula_unit": {"r²SCAN+rVV10": 8.3, "r²SCAN": 8.2, "PBEsol": 7.8, "LDA": 7.0}, "antipolar_shift_near_halfway_A": {"r²SCAN+rVV10": 0.0, "r²SCAN": 0.02, "PBEsol": 0.0, "LDA": 0.0}, "r²SCAN+rVV10": {"polarisation_normal_to_the_film_uC_per_cm2": 31.7, "anions'_mean_travel_against_the_cations_A": 0.578, "effective_charge_of_an_anion_over_that_travel_e": -1.99, "images": {"charge_switched_uC_per_cm2": [0.0, 6.1, 12.0, 18.2, 24.9, 32.7, 44.2, 55.0, 66.5, 75.6, 82.8, 89.7, 96.0, 102.2, 108.5], "energy_meV_per_formula_unit": [0.0, 6.4, 21.9, 40.8, 55.6, 61.2, 55.8, 52.5, 56.5, 60.0, 55.7, 43.6, 27.9, 14.1, 8.3], "largest_force_left_eV_per_A": 0.07}}, "top": {"r²SCAN+rVV10": {"a_b_c_A": [5.217, 5.068, 5.068], "angles_deg": [89.5, 90.2, 90.1], "volume_per_cation_site_A3": 33.5, "by_element": {"Hf": {"coordination": 6.3, "bond_A": 2.122, "bader_charge_e": 2.73}, "Zr": {"coordination": 6.2, "bond_A": 2.14, "bader_charge_e": 2.62}, "O": {"coordination": 3.2, "bond_A": 2.131, "bader_charge_e": -1.36}}, "mean_anion_shifts_from_fluorite_A": {"tetragonal_along_a": 0.296, "polar_along_c": 0.109, "antipolar_along_c": 0.075}, "mean_stress_in_the_plane_GPa": -0.1}, "gap_eV": {"r²SCAN+rVV10": 1.66, "HSE06": 2.31}}}, "across the cation planes": {"motion": "The threefold oxygens go on through a plane of cations, by the Pbcm structure. That moves charge the opposite way to the other two routes.", "barrier_meV_per_formula_unit": {"r²SCAN+rVV10": 143.4, "r²SCAN": 156.9, "PBEsol": 146.0, "LDA": 142.4, "HSE06": 175.5}, "polarisation_uC_per_cm2": {"r²SCAN+rVV10": 66.3, "r²SCAN": 67.9, "PBEsol": 66.1, "LDA": 65.7}, "steepest_slope_as_a_field_there_and_back_MV_per_cm": {"r²SCAN+rVV10": [15.2, 15.7], "r²SCAN": [16.2, 16.4], "PBEsol": [15.7, 16.2], "LDA": [16.0, 16.3]}, "reversed_state's_energy_meV_per_formula_unit": {"r²SCAN+rVV10": 0.0, "r²SCAN": -0.1, "PBEsol": -0.1, "LDA": 0.0}, "r²SCAN+rVV10": {"polarisation_normal_to_the_film_uC_per_cm2": 38.8, "anions'_mean_travel_against_the_cations_A": 0.692, "effective_charge_of_an_anion_over_that_travel_e": -2.03, "images": {"charge_switched_uC_per_cm2": [0.0, 6.6, 14.7, 25.6, 38.3, 52.1, 66.4, 80.2, 93.8, 106.7, 117.5, 126.0, 132.7], "energy_meV_per_formula_unit": [0.0, 6.7, 26.9, 60.3, 99.0, 130.6, 143.1, 132.4, 102.1, 62.9, 28.2, 7.0, 0.0], "largest_force_left_eV_per_A": 0.08}}, "top": {"r²SCAN+rVV10": {"a_b_c_A": [5.289, 4.994, 4.964], "angles_deg": [91.6, 90.5, 90.0], "volume_per_cation_site_A3": 32.77, "by_element": {"Hf": {"coordination": 6.1, "bond_A": 2.113, "bader_charge_e": 2.72}, "Zr": {"coordination": 5.9, "bond_A": 2.129, "bader_charge_e": 2.6}, "O": {"coordination": 3.0, "bond_A": 2.107, "bader_charge_e": -1.35}}, "mean_anion_shifts_from_fluorite_A": {"tetragonal_along_a": 0.375, "polar_along_c": 0.631, "antipolar_along_c": 0.63}, "mean_stress_in_the_plane_GPa": 1.9}, "gap_eV": {"r²SCAN+rVV10": 2.16, "HSE06": 2.78}}}}, "easiest_uniform_route": {"r²SCAN+rVV10": "by the tetragonal structure or with the layers changing roles (within 2 meV)", "r²SCAN": "by the tetragonal structure or with the layers changing roles (within 2 meV)", "PBEsol": "by the tetragonal structure or with the layers changing roles (within 2 meV)", "LDA": "by the tetragonal structure or with the layers changing roles (within 2 meV)", "HSE06": "by the tetragonal structure or with the layers changing roles (within 2 meV)"}, "lowest_free_path_found": {"search": "PET-MAD relaxed 14 paths, towards 3 reversed states. The one that was kept, by its r²SCAN+rVV10 top, began as the route with the layers changing roles, taken as a moving front. It has 2 high summits in PET-MAD, of which r²SCAN+rVV10 refined 2.", "barrier_meV_per_formula_unit": {"r²SCAN+rVV10": 58.9, "r²SCAN": 58.1, "PBEsol": 56.5, "LDA": 52.9, "HSE06": 56.6}, "r²SCAN+rVV10": {"barrier_eV_per_cell": 1.88, "barrier_over_the_lowest_uniform_one": 0.96, "rows_of_oxygen_at_the_top": {"under a fifth of the way": 8, "on their way": 6, "over four fifths of the way": 2}}, "top": {"r²SCAN+rVV10": {"a_b_c_A": [5.211, 5.073, 5.075], "angles_deg": [89.4, 90.2, 90.1], "volume_per_cation_site_A3": 33.54, "by_element": {"Hf": {"coordination": 6.3, "bond_A": 2.124, "bader_charge_e": 2.73}, "Zr": {"coordination": 6.3, "bond_A": 2.143, "bader_charge_e": 2.62}, "O": {"coordination": 3.2, "bond_A": 2.133, "bader_charge_e": -1.36}}, "mean_anion_shifts_from_fluorite_A": {"tetragonal_along_a": 0.296, "polar_along_c": 0.109, "antipolar_along_c": 0.071}, "mean_stress_in_the_plane_GPa": 0.6}, "gap_eV": {"r²SCAN+rVV10": 1.65, "HSE06": 2.3}}}, "changes": {"from": "Hf0.5Zr0.5O2 with uncompensated vacancies on 1.56% of the O sites, stress-free", "the barrier to uniform reversal by the tetragonal structure, in meV per formula unit": {"r²SCAN+rVV10": 0.0, "r²SCAN": -0.1, "PBEsol": 0.1, "LDA": 0.3, "HSE06": -0.1, "methods_agree_on_the_sign": "too close to tell"}, "the barrier to uniform reversal with the layers changing roles, in meV per formula unit": {"r²SCAN+rVV10": 0.0, "r²SCAN": -0.1, "PBEsol": 0.1, "LDA": 0.3, "HSE06": 0.0, "methods_agree_on_the_sign": "too close to tell"}, "the barrier to uniform reversal across the cation planes, in meV per formula unit": {"r²SCAN+rVV10": 5.3, "r²SCAN": 3.8, "PBEsol": 4.9, "LDA": 8.4, "HSE06": 2.5, "methods_agree_on_the_sign": "yes"}, "the barrier on the lowest free path found, in meV per formula unit": {"methods_agree_on_the_sign": "no among these, but there is no value in r²SCAN, PBEsol and LDA", "note": "In the other case the free path's top may not be its true saddle. The two paths lead to different reversed states, by different routes, which the methods can rank differently."}, "the polarisation that reverses by the tetragonal structure, in μC/cm²": {"r²SCAN+rVV10": -0.1, "r²SCAN": -0.1, "PBEsol": -0.1, "LDA": 0.0, "methods_agree_on_the_sign": "too close to tell"}, "the polarisation that reverses across the cation planes, in μC/cm²": {"r²SCAN+rVV10": 0.0, "r²SCAN": 0.0, "PBEsol": 0.0, "LDA": 0.0, "methods_agree_on_the_sign": "too close to tell"}}, "r²SCAN+rVV10_structure_at_the_top_by_the_tetragonal_structure": {"cell_A": [[10.433, 0.057, 0.028], [-0.065, 10.136, 0.028], [-0.065, 0.057, 10.136]], "fractional_positions": {"Hf": "0.0035 0.0017 0.0123; 0.0047 0.0032 0.5107; 0.9917 0.2459 0.7595; 0.0059 0.5037 0.5116; 0.9916 0.7467 0.2609; 0.2558 0.2466 0.5105; 0.2569 0.7471 0.5116; 0.4957 0.2496 0.2624; 0.4916 0.2477 0.7613; 0.5042 0.5033 0.0125; 0.5052 0.5025 0.5113; 0.4956 0.7481 0.2626; 0.7442 0.0006 0.7615; 0.7567 0.2467 0.0100; 0.7537 0.2464 0.5117; 0.7571 0.7467 0.0098", "Zr": "0.9923 0.2494 0.2625; 0.0067 0.5058 0.0064; 0.9989 0.7467 0.7658; 0.2445 0.0029 0.2642; 0.2424 0.0019 0.7613; 0.2534 0.2488 0.0136; 0.2450 0.5005 0.2619; 0.2466 0.5010 0.7623; 0.2548 0.7515 0.0170; 0.5056 0.0054 0.0135; 0.5052 0.0025 0.5125; 0.4921 0.7497 0.7643; 0.7456 0.0014 0.2623; 0.7443 0.5023 0.2615; 0.7454 0.5005 0.7616; 0.7564 0.7466 0.5133", "O": "0.1468 0.1278 0.1385; 0.1037 0.1328 0.3905; 0.1459 0.1360 0.6402; 0.1007 0.1302 0.8898; 0.0917 0.3829 0.1556; 0.1581 0.3879 0.4079; 0.0879 0.3889 0.6574; 0.1597 0.3940 0.9099; 0.1461 0.6266 0.1337; 0.1039 0.6345 0.3905; 0.1488 0.6385 0.6472; 0.0931 0.8809 0.1515; 0.1597 0.8880 0.4078; 0.0883 0.8913 0.6544; 0.1525 0.8754 0.8973; 0.3980 0.1212 0.1410; 0.3538 0.1185 0.3906; 0.3963 0.1168 0.6407; 0.3506 0.1222 0.8896; 0.3426 0.3652 0.1532; 0.4080 0.3641 0.4035; 0.3396 0.3603 0.6529; 0.4089 0.3689 0.9007; 0.3990 0.6195 0.1411; 0.3528 0.6174 0.3912; 0.3989 0.6170 0.6401; 0.3457 0.6227 0.8913; 0.3433 0.8649 0.1597; 0.4101 0.8605 0.4082; 0.3389 0.8625 0.6558; 0.4062 0.8687 0.9058; 0.6481 0.1351 0.1409; 0.6030 0.1328 0.3905; 0.6467 0.1316 0.6408; 0.6026 0.1343 0.8900; 0.5884 0.3902 0.1557; 0.6571 0.3852 0.4049; 0.5892 0.3853 0.6544; 0.6595 0.3880 0.9078; 0.6477 0.6355 0.1400; 0.6027 0.6306 0.3894; 0.6476 0.6300 0.6395; 0.6023 0.6322 0.8911; 0.5906 0.8892 0.1577; 0.6590 0.8858 0.4061; 0.5905 0.8866 0.6571; 0.6581 0.8860 0.9059; 0.8984 0.1147 0.1407; 0.8520 0.1190 0.3924; 0.8964 0.1147 0.6411; 0.8516 0.1152 0.8910; 0.8363 0.3583 0.1583; 0.9079 0.3651 0.4080; 0.8379 0.3581 0.6574; 0.9100 0.3598 0.9054; 0.8972 0.6164 0.1408; 0.8546 0.6192 0.3901; 0.8995 0.6152 0.6406; 0.8571 0.6176 0.8906; 0.8408 0.8615 0.1536; 0.9098 0.8663 0.4008; 0.8391 0.8622 0.6554; 0.9072 0.8635 0.9059"}}, "run_times": ["tighter r²SCAN+rVV10 relaxations of the phases in our DFT code, 6 runs (95 atoms): 46 to 140 s each on 8 vCPUs (AMD EPYC, Intel Xeon).", "one route's r²SCAN+rVV10 relaxations and elastic bands in our DFT code, with starts and steps from PET-MAD, 3 runs (95 atoms): 2,789 to 9,271 s each on 8 vCPUs (Intel Xeon).", "a search for paths with PET-MAD, and its r²SCAN+rVV10 saddles in our DFT code, 2 runs (95 atoms): 1,279 to 1,574 s each on 16 vCPUs (AMD EPYC, Intel Xeon).", "r²SCAN+rVV10 single points in our DFT code, with a search for lower electronic states and Bader charges (95 atoms): 4,740 s on 8 vCPUs (Intel Xeon).", "the phases, bands and saddle relaxed again in r²SCAN, in our DFT code, with steps from PET-MAD (95 atoms): 6,429 s on 8 vCPUs (Intel Xeon).", "tighter r²SCAN relaxations of the phases in our DFT code (95 atoms): 265 s on 8 vCPUs (AMD EPYC).", "r²SCAN single points in our DFT code, with a search for lower electronic states (95 atoms): 708 s on 8 vCPUs (AMD EPYC).", "the phases, bands and saddle relaxed again in PBEsol, in our DFT code, with steps from PET-MAD (95 atoms): 2,769 s on 8 vCPUs (Intel Xeon).", "tighter PBEsol relaxations of the phases in our DFT code (95 atoms): 334 s on 8 vCPUs (Intel Xeon).", "PBEsol single points in our DFT code, with a search for lower electronic states (95 atoms): 167 s on 8 vCPUs (AMD EPYC).", "the phases, bands and saddle relaxed again in LDA, in our DFT code, with steps from PET-MAD (95 atoms): 2,469 s on 8 vCPUs (AMD EPYC).", "tighter LDA relaxations of the phases in our DFT code (95 atoms): 202 s on 8 vCPUs (AMD EPYC).", "LDA single points in our DFT code, with a search for lower electronic states (95 atoms): 194 s on 8 vCPUs (AMD EPYC).", "HSE06 single points in our DFT code, with a search for lower electronic states (95 atoms): 71 s on one H100.", "r²SCAN+rVV10 single points in our DFT code, with a search for lower electronic states and Berry phases (95 atoms): 1,977 s on 8 vCPUs (AMD EPYC).", "r²SCAN single points in our DFT code, with a search for lower electronic states and Berry phases (95 atoms): 2,916 s on 8 vCPUs (AMD EPYC 9755).", "PBEsol single points in our DFT code, with a search for lower electronic states and Berry phases (95 atoms): 496 s on 8 vCPUs (AMD EPYC).", "LDA single points in our DFT code, with a search for lower electronic states and Berry phases (95 atoms): 602 s on 8 vCPUs (AMD EPYC)."]}